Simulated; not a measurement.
{"formula": "La5MgCo2", "space_group": "Immm", "property": "Bader charges", "method": {"name": "r²SCAN, with Bader's analysis of the density", "program": "our DFT code", "known_error": "In our tests on over 100 crystals, our DFT code's and VASP's mean charges of an element differed by 0.01 e in the median, and by about 0.3 e at most, in perchlorates, where our DFT code's match a calculation with all the electrons."}, "notes": ["Sites are numbered by element in the order of the structure's list, and are given only where an element's atoms differ by 0.05 e or more.", "A Bader charge is not an oxidation state: in a salt it's usually smaller, and in an alloy it also counts how the atoms share the space.", "Our own script averages the atoms' charges, and gives any maximum of the density on a bond between two like atoms of a non-metal or metalloid to those atoms.", "Electrons between the atoms, as in an electride, count as an atom's unless the density has a maximum there.", "The remaining notes are on the crystal's structure and ground state.", "r²SCAN puts the magnetic metals Cr, Fe and Co too low in energy beside many of their compounds, so one that has been made can seem unstable, most of all where that element is among its competing phases."], "structure": {"cell": {"a": 4.159, "b": 7.353, "c": 15.228}, "sites": [["La", "2a", 0, 0, 0], ["La", "8l", 0, 0.2457, 0.3447], ["Mg", "2d", 0.5, 0, 0.5], ["Co", "4i", 0, 0, 0.1774]], "relaxed_in": "r²SCAN", "starting_structure": "a calculated one from the Alexandria database"}, "values": {"mean_charges_e": {"La": 0.76, "Mg": -0.68, "Co": -1.56}, "charges_of_unlike_sites_e": {"La1": 0.45, "La2": 0.84}, "mean_basin_volumes_Å3": {"La": 29.5, "Mg": 35.2, "Co": 25.0}}, "ground_state": {"method": "r²SCAN", "program": "our DFT code", "energy_above_hull_meV_per_atom": 115, "magnetic_order": "none"}, "run_times": {"this_property": ["Our DFT code, r²SCAN single point with Bader charges (8 atoms, 432 k-points): 23 s on 4 vCPUs (AMD EPYC)."]}}